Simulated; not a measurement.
{"formula": "C6O2F4", "space_group": "P2_1/c", "property": "refractive index and optical absorption", "method": {"name": "r²SCAN+rVV10 by independent particles, moved to HSE06's gap, without excitons, local fields, phonons or spin–orbit coupling", "program": "dft", "known_error": "In our tests on three crystals of molecules or rare-gas atoms the refractive index was 6 to 9% too high, partly because their relaxed cells are denser than the measured ones."}, "notes": ["Local fields, which are strong in a molecule or a molecular ion, would lower the index most along its bonds, and can halve the birefringence, though they hardly changed a carbonate's.", "The onsets rest on HSE06's gap, which is too narrow in such crystals, and leave out excitons, which lower a real edge and so take back much of that error, or reverse it. In our two tests, that gap lay 0.3 and 0.4 eV above the measured edge of absorption.", "Coordinates of k are in the reciprocal axes of the conventional cell."], "caution": "The crystal's structure or ground state is in some doubt; see the notes after the results.", "structure": {"cell": {"a": 6.542, "b": 5.161, "c": 8.63, "beta": 109.07}, "sites": [["C", "4e", 0.0569, 0.2234, 0.1048], ["C", "4e", 0.1696, 0.6681, 0.494], ["C", "4e", 0.2228, 0.0386, 0.0931], ["O", "4e", 0.1041, 0.0833, 0.6901], ["F", "4e", 0.3139, 0.6664, 0.9768], ["F", "4e", 0.4237, 0.0916, 0.1819]], "relaxed_in": "r²SCAN+rVV10", "starting_structure": "a measured one from the Crystallography Open Database"}, "values": {"refractive_index_at_long_wavelengths": 1.85, "electronic_permittivity": 3.42, "refractive_index_at_589_nm": 1.99, "refractive_index_at_589_nm_by_polarisation": {"at 13° from a": 1.61, "at 32° from c": 1.97, "along b": 2.33}, "birefringence_at_long_wavelengths": 0.517, "birefringence_at_589_nm": 0.721, "abbe_number": 5.7, "onset_of_direct_absorption_at_1_per_μm_eV": 2.77, "onset_above_band_gap_eV": 0.03, "onset_of_direct_absorption_at_10_per_μm_eV": 3.42, "direct_absorption_at_589_nm_per_μm": 0, "efficiency_of_an_ideal_solar_cell_0.5_μm_thick_by_direct_absorption_percent": 7.4}, "ground_state": {"method": "r²SCAN+rVV10", "program": "dft", "energy_above_hull_meV_per_atom": 407, "magnetic_order": "none"}, "notes_on_the_results": {"notes": ["Every transition is moved up by 0.96 eV, which makes the least direct gap 2.77 eV, as in HSE06. The band gap in HSE06 is 2.74 eV, and without phonons nothing is absorbed between the two.", "The transition across r²SCAN+rVV10's least direct gap, at the zone-boundary point k = (0.5, 0.5, −0.5), is forbidden or nearly so: its Kane energy 2|p|²/m is under 0.01 eV. The first transition at that point whose mean Kane energy is 1 eV or more lies 0.85 eV higher.", "Some polarisation reaches 1 per μm at 2.77 eV, and at 3.40 eV all of them do, a spread of 0.64 eV. The first polarisation lies nearly perpendicular to the ab plane and the last at 3° from a, 83° apart.", "Up to 10 eV, the mean ε₂, smoothed by 0.1 eV, has peaks of 1.2 at 3.0 eV, 8.0 at 3.7 eV, 6.0 at 6.8 eV and 0.51 at 8.4 eV.", "Sunlight (AM1.5G) offers 3.6 mA/cm² above the band gap of 2.74 eV, of which a film 500 nm thick on a mirror, with no reflection at its front, absorbs 3.3. With only the radiative loss of a perfect absorber with that gap, a film's efficiency would be 7.4%.", "The remaining notes are on the crystal's structure and ground state.", "Its volume ends 6% smaller than in the measured structure from which it began. The calculation leaves out thermal and zero-point expansion.", "In our tests on crystals of molecules, so narrow a gap in r²SCAN+rVV10 was typically 25 to 40% narrower than HSE06's, which may itself be too narrow."]}, "run_times": {"this_property": ["HSE06 single point with band energies (24 atoms, 36 k-points, bands at 5 k-points): 21 s on 16 vCPUs (AMD EPYC).", "r²SCAN+rVV10 single point with independent-particle optics (24 atoms, 72 k-points, 36-point k-mesh for the optics, 128 bands, k·p interpolation between the k-points): 18 s on 16 vCPUs (AMD EPYC).", "r²SCAN+rVV10 single point with independent-particle optics (24 atoms, 72 k-points, 1 k-point for the optics, 33 empty bands): 10 s on 16 vCPUs (AMD EPYC).", "Together these used 13 vCPU-minutes."]}}